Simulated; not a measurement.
{"formula": "Fr2KBr3", "space_group": "P-3m1", "property": "refractive index and optical absorption", "method": {"name": "r²SCAN+rVV10 by independent particles, moved to HSE06's gap, without excitons, local fields, phonons or spin–orbit coupling", "program": "dft", "known_error": "In our tests on 54 crystals with direct gaps over 1.2 eV, it missed the refractive index measured below the gap by 3% on average, while Abbe numbers were about a quarter too high, and absorption near the edge was often only half the measured."}, "notes": ["The onsets rest on HSE06's gap, which is too narrow in such halides, and leave out excitons, which lower a real edge and so take back part of that error. In our tests on five, that gap lay from 1.5 eV under the measured edge of absorption to 0.3 above it.", "The remaining notes are on the crystal's structure and ground state.", "Nearly all the compounds of Fr from which the hull is built are copies of like elements' compounds, so a missing competing phase is likelier than usual.", "The gap of a halide in r²SCAN+rVV10 is typically 25 to 35% too narrow, by our tests.", "With spin–orbit coupling a gap in r²SCAN+rVV10 is usually too narrow, so it needn't be nearer the real one than the gap without."], "caution": "Some of these results are doubtful; see the notes after them.", "values": {"refractive_index_at_long_wavelengths": 1.65, "electronic_permittivity": 2.73, "refractive_index_at_589_nm": 1.68, "refractive_index_at_589_nm_by_polarisation": {"across c": 1.67, "along c": 1.68}, "birefringence_at_long_wavelengths": 0.007, "birefringence_at_589_nm": 0.008, "abbe_number": 37, "onset_of_direct_absorption_at_1_per_μm_eV": 5.14, "onset_above_band_gap_eV": 0.05, "onset_of_direct_absorption_at_10_per_μm_eV": 6.07, "direct_absorption_at_589_nm_per_μm": 0, "efficiency_of_an_ideal_solar_cell_0.5_μm_thick_by_direct_absorption_percent": 0.0}, "structure": {"cell": {"a": 4.946, "c": 12.576}, "sites": [["Fr", "2d", "1/3", "2/3", 0.3188], ["K", "1a", 0, 0, 0], ["Br", "1b", 0, 0, 0.5], ["Br", "2d", "1/3", "2/3", 0.8629]], "relaxed_in": "r²SCAN+rVV10", "starting_structure": "a guess, made by putting other elements into another crystal's structure, with its cell estimated from like compounds, by learned potentials and a fit to DFT's volumes"}, "ground_state": {"method": "r²SCAN+rVV10", "program": "dft", "energy_above_hull_meV_per_atom": 49, "magnetic_order": "none"}, "notes_on_the_results": {"notes": ["Every transition is moved up by 0.67 eV, which makes the least direct gap 5.10 eV, as in HSE06. That is also its band gap.", "The transition across r²SCAN+rVV10's least direct gap, at Γ, is allowed: its Kane energy 2|p|²/m is 2.39 eV, as a mean over polarisations (0.00 across c and 7.2 along c). Another strong transition lies only 0.06 eV higher, and isn't counted.", "The polarisations' onsets lie close together: their spread, from where one reaches 1 per μm to where all do, is 0.06 eV.", "Up to 12 eV, the mean ε₂, smoothed by 0.1 eV, has peaks of 3.2 at 8.0 eV and 4.3 at 9.9 eV.", "Spin–orbit coupling, which is left out, narrows the least direct gap by 0.21 eV, and may move the onsets by as much."]}, "run_times": {"this_property": ["HSE06 single point with band energies (6 atoms, 36 k-points, bands at 4 k-points): 18 s on 16 vCPUs (Intel Xeon).", "r²SCAN+rVV10 single point with independent-particle optics, 2 runs (6 atoms, 72 k-points): 12 s (1 k-point for the optics, 21 empty bands) and 1.9 min (45 empty bands, k·p interpolation between the k-points) on 4 vCPUs (AMD EPYC).", "Together these used 13 vCPU-minutes."]}}